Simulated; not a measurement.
{"formula": "InSn5", "space_group": "P-1", "property": "relaxed structure and formation energy", "method": {"name": "r²SCAN", "program": "dft", "known_error": "On alloys and other crystals with few anions or none in our tests, it missed measured formation enthalpies by 0.05 eV per atom and volumes by 1.5% on average. Its competing phases and elements may have used any of our builds. Put on one zero, their energies agreed within 0.13 meV per atom in nine of ten, but about one magnetic run in fifty ended in another state."}, "notes": ["A learned potential took the relaxation's first steps, and DFT finished it. No distortion of lower symmetry was looked for, except any that an order of spins or orbitals brings, so the crystal may be unstable against one.", "The values with spin–orbit coupling rest on a further run, with no atom moved. All the others leave it out.", "The hull is built from a list of measured and predicted phases of these elements, in the same method. Most of those were relaxed by a learned potential and then loosely by DFT, which in a few left the potential's cell as it was.", "The states at the Fermi level are averaged over about 0.1 eV.", "A label such as Sn1 counts that element's sites, in the structure's order.", "The formation energy is relative to tetragonal In and grey Sn.", "Our list of phases has no other structure of this formula, so none was compared.", "r²SCAN puts grey tin, the reference for Sn, about 0.1 eV per atom too far below white tin, the metal (against the real difference in Mehl et al., arXiv:2010.07168). So a metal's formation energy can be about 0.1 eV too high for each Sn atom, as our fit to measured intermetallics also finds, with a wide scatter. That changes its energy above the hull only where elemental Sn is a competing phase."], "caution": "Some of these results are doubtful; see the notes after them.", "structure": {"cell": {"a": 3.232, "b": 8.227, "c": 6.868, "alpha": 111.54, "beta": 103.93, "gamma": 90.57}, "sites": [["In", "1d", 0.5, 0, 0], ["Sn", "1c", 0, 0.5, 0], ["Sn", "2i", 0.3342, 0.166, 0.6676], ["Sn", "2i", 0.8282, 0.6674, 0.6633]], "relaxed_in": "r²SCAN", "before_relaxation": {"source": "a calculated one from the Alexandria database", "space_group": "P-1", "cell": {"a": 3.38, "b": 6.843, "c": 7.527, "alpha": 100.8, "beta": 101.44, "gamma": 96.5}, "sites": [["In", "1a", 0, 0, 0], ["Sn", "1c", 0, 0.5, 0], ["Sn", "2i", 0.3287, 0.1686, 0.6663], ["Sn", "2i", 0.3366, 0.6667, 0.6649]]}}, "values": {"formation_energy_eV_per_atom": 0.104, "energy_above_hull_meV_per_atom": 104, "cohesive_energy_eV_per_atom": 3.01, "band_gap_eV": 0.0, "states_at_fermi_level_per_eV_per_atom": 0.44, "unenhanced_sommerfeld_coefficient_mJ_per_K2_per_mol_of_atoms": 1.04, "density_g_per_cm3": 7.18, "volume_Å3_per_atom": 27.32, "magnetic_order": "none", "formation_energy_with_spin_orbit_eV_per_atom": 0.105, "band_gap_with_spin_orbit_eV": 0.0, "states_at_fermi_level_with_spin_orbit_per_eV_per_atom": 0.45, "dimensions_of_bonding": 3, "is_polar": false, "nearest_neighbours_Å": {"In–Sn": 3.01, "Sn–Sn": 3.01}, "neighbours": {"In": "6 Sn (2 at 3.01, 2 at 3.22 and 2 at 3.25 Å) and 2 In at 3.23 Å", "Sn1": "8 Sn at 3.05 to 3.25 Å [hexagonal bipyramid]", "Sn2": "7 Sn at 3.01 to 3.25 Å and 1 In at 3.01 Å", "Sn3": "6 Sn at 3.01 to 3.25 Å and 2 In at 3.22 and 3.25 Å"}, "lowest_mixture_of_other_formulas": [{"formula": "Sn", "share_of_atoms": 0.833}, {"formula": "In", "share_of_atoms": 0.167}], "energy_above_that_mixture_meV_per_atom": 104}, "notes_on_the_results": {"notes": ["The crystal's relaxation moved far from the starting structure.", "No moments survive from a start with parallel spins."]}, "run_times": {"relaxation_and_ground_state": ["The learned potential PET-MAD, first guess at the structure, which DFT may not use (6 atoms): 12 s on 4 vCPUs (Intel Xeon).", "r²SCAN single point, 2 runs (6 atoms): 8 s (72 k-points, spin-polarised) and 11 s (220 k-points, light settings) on 4 vCPUs (Intel Xeon 6975P-C).", "r²SCAN single point (6 atoms, 220 k-points, spin-polarised, light settings): 6 s on 16 vCPUs (AMD EPYC).", "r²SCAN relaxation, 3 runs (6 atoms): from 1.9 min (280 k-points, 8 steps) to 3.4 min (275 k-points, 27 steps) on 4 vCPUs (Intel Xeon), summing to 8.2 min.", "r²SCAN single point with band energies (6 atoms, 288 k-points, bands at 714 k-points): 31 s on 4 vCPUs (Intel Xeon 6975P-C).", "r²SCAN single point with density of states (6 atoms, 144 k-points, 1,152-point k-mesh for the density of states): 25 s on 4 vCPUs (Intel Xeon 6975P-C).", "r²SCAN+SOC single point with density of states (6 atoms, 144 k-points, 1,152-point k-mesh for the density of states): 5 s on one H100 GPU.", "Together these used 40 vCPU-minutes and 5 s of an H100."]}}